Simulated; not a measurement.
{"formula": "Na2Mg(SO3)2·2H2O", "space_group": "P-1", "property": "electric field gradients and quadrupole couplings", "method": {"name": "r²SCAN+rVV10", "program": "dft", "known_error": "In our tests on 74 crystals, 83 quadrupole couplings of various elements lay typically 10% from the measured ones, and within 25% four times in five, though small ones can be far off."}, "notes": ["The gradients are for atoms at rest. Vzz is the tensor's principal value of largest size. A coupling is the size of eQVzz/h, for the isotope's tabulated quadrupole moment Q (Stone, IAEA, INDC(NDS)-0833, 2021). A site's number counts its element's sites in the structure's order.", "Our tests had no ²H. Where water or a CH₃, NH₃ or NH₄ group turns, a measured coupling is an average, and can be far smaller.", "The remaining notes are on the crystal's structure and ground state.", "The gap in r²SCAN+rVV10 is typically 20 to 30% too narrow, by our tests."], "caution": "Some of these results are doubtful; see the notes after them.", "structure": {"cell": {"a": 5.164, "b": 5.786, "c": 7.448, "alpha": 103.07, "beta": 109.42, "gamma": 106.35}, "sites": [["Na", "2i", 0.1571, 0.4933, 0.8228], ["Mg", "1a", 0, 0, 0], ["H", "2i", 0.2295, 0.2624, 0.3961], ["H", "2i", 0.3562, 0.4585, 0.2999], ["S", "2i", 0.424, 0.0962, 0.7572], ["O", "2i", 0.1792, 0.307, 0.2719], ["O", "2i", 0.2333, 0.7986, 0.14], ["O", "2i", 0.3434, 0.185, 0.9359], ["O", "2i", 0.3553, 0.2723, 0.6376]], "relaxed_in": "r²SCAN+rVV10", "starting_structure": "a calculated one from the Materials Project"}, "values": {"sites": {"Na": {"Vzz_1e21_V_per_m2": -1.16, "asymmetry": 0.48, "Vzz_axis": "at 24° to its shortest bond (to O)", "isotope": "23Na", "quadrupole_coupling_size_MHz": 2.91, "highest_NQR_line_MHz": 1.51}, "Mg": {"Vzz_1e21_V_per_m2": 0.29, "asymmetry": 0.82, "isotope": "25Mg", "quadrupole_coupling_size_MHz": 1.39, "highest_NQR_line_MHz": 0.379}, "H1": {"Vzz_1e21_V_per_m2": 3.1, "asymmetry": 0.13, "isotope": "2H", "quadrupole_coupling_size_MHz": 0.214, "highest_NQR_line_MHz": 0.168}, "H2": {"Vzz_1e21_V_per_m2": 2.89, "asymmetry": 0.14, "isotope": "2H", "quadrupole_coupling_size_MHz": 0.2, "highest_NQR_line_MHz": 0.157}, "S": {"Vzz_1e21_V_per_m2": -20.7, "asymmetry": 0.01, "isotope": "33S", "quadrupole_coupling_size_MHz": 34.8, "highest_NQR_line_MHz": 17.4}, "O1": {"Vzz_1e21_V_per_m2": -12.0, "asymmetry": 0.81, "isotope": "17O", "quadrupole_coupling_size_MHz": 7.42, "highest_NQR_line_MHz": 2.02}, "O2": {"Vzz_1e21_V_per_m2": 12.8, "asymmetry": 0.11, "isotope": "17O", "quadrupole_coupling_size_MHz": 7.92, "highest_NQR_line_MHz": 2.37}, "O3": {"Vzz_1e21_V_per_m2": 12.9, "asymmetry": 0.08, "isotope": "17O", "quadrupole_coupling_size_MHz": 7.99, "highest_NQR_line_MHz": 2.39}, "O4": {"Vzz_1e21_V_per_m2": 12.9, "asymmetry": 0.08, "isotope": "17O", "quadrupole_coupling_size_MHz": 7.98, "highest_NQR_line_MHz": 2.39}}}, "ground_state": {"method": "r²SCAN+rVV10", "program": "dft", "energy_above_hull_meV_per_atom": 55, "magnetic_order": "none"}, "notes_on_the_results": {"notes": ["Where the asymmetry is near 1, Vzz's sign and axis say little."]}, "run_times": {"this_property": ["r²SCAN+rVV10 single point with electric field gradients (17 atoms, 210 k-points): 10 s on 16 vCPUs (AMD EPYC)."]}}